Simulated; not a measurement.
{"formula": "Zr6Co7Al16", "space_group": "Fm-3m", "property": "orbital make-up of the electronic states", "method": {"name": "r²SCAN, with Löwdin's projections of the states", "program": "our DFT code", "known_error": "In our tests on 61 crystals, our DFT code and VASP agreed within 0.05 eV on a centre and 1 point on a share nine times in ten, but another choice of orbitals often changes a share by 10 to 60% of itself, and typically moves a centre by 0.1 eV, or by 0.3 for an early metal's d and 0.7 for a metal's p."}, "notes": ["Our DFT code projects the states on free atoms' orbitals, made orthogonal by Löwdin's method, and our own script averages over energy, so counts and shares are approximate.", "A shell's centre is the mean energy of the middle 80% of its filled states, over all its element's atoms, and its marks are the means around their 10% and 90% points. Its count includes its share of the bonds, so a formally empty shell has one too.", "Energies are from the Fermi level, and states are counted down to −12 eV, or −17 for Zr 4d and Al 3p. A shell may have gaps between its marks, so its centre is a mean and needn't be a level. Weight in a distant band can pull a mark far out, and the centre too.", "Densities of states are of both spins, and are converged to about 5%, except beside narrow peaks and in dips. Those at the Fermi level are averaged over about 0.1 eV, so beside a steep edge they take in its tail.", "The rest of the states lies in shells that aren't named, such as most elements' outer s, or in no orbital, as between the atoms. Most metals' empty p shells aren't projected on, so their neighbours' counts and shares take in part of that weight.", "The remaining notes are on the crystal's structure and ground state.", "r²SCAN puts the magnetic metals Cr, Fe and Co too low in energy beside many of their compounds, so one that has been made can seem unstable, most of all where that element is among its competing phases.", "r²SCAN can give a metal moments that are too large, or that the real one lacks, and can choose the wrong order."], "values": {"filled_shells": {"Zr 4d": {"electrons_per_atom": 3.2, "centre_eV": -2.0, "lower_mark_eV": -5.0, "upper_mark_eV": -0.5}, "Co 3d": {"electrons_per_atom": 8.0, "centre_eV": -1.94, "lower_mark_eV": -3.5, "upper_mark_eV": -0.8}, "Al 3p": {"electrons_per_atom": 2.3, "centre_eV": -3.67, "lower_mark_eV": -7.8, "upper_mark_eV": -0.9}}, "states_at_the_fermi_level_per_eV_per_atom": 0.46, "mean_states_per_eV_per_atom_in_ranges_from_the_fermi_level": {"−1.5 to 0 eV": 0.82, "−0.3 to 0 eV": 0.38, "0 to 0.3 eV": 0.55, "0 to 1.5 eV": 0.49}, "shares_at_the_fermi_level_percent": {"Co 3d": 36, "Zr 4d": 32, "Al 3p": 24, "the rest": 8}, "states_at_the_fermi_level_per_eV_per_atom_of_its_element": {"Zr 4d": 0.71, "Co 3d": 0.69, "Al 3p": 0.2}}, "structure": {"cell": {"a": 12.005}, "sites": [["Zr", "24e", 0.3009, 0, 0], ["Co", "4a", 0, 0, 0], ["Co", "24d", 0, 0.25, 0.25], ["Al", "32f", 0.1184, 0.1184, 0.1184], ["Al", "32f", 0.3332, 0.3332, 0.3332]], "relaxed_in": "r²SCAN", "starting_structure": "a calculated one from the Materials Project"}, "ground_state": {"method": "r²SCAN", "program": "our DFT code", "energy_above_hull_meV_per_atom": 4, "magnetic_order": "ferrimagnetic"}, "notes_on_the_results": {"notes": ["Within 1.5 eV of the Fermi level the density of states, per eV and atom and averaged over about 0.1 eV, is highest (1.30) at −1.25 eV. Within 1.5 eV of the Fermi level it is lowest (0.19) at +0.75 eV."]}, "run_times": {"this_property": ["Our DFT code, r²SCAN single point with density of states (29 atoms, 5×5×5 k-mesh, 10×10×10 k-mesh for the density of states, spin-polarised): 54 s on 16 vCPUs (AMD EPYC)."]}}